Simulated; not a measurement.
{"formula": "LiI", "space_group": "Fm-3m", "property": "the elastic constants, and the bulk, shear and Young's moduli, in HSE06+D3", "method": {"name": "small strains in HSE06, starting from the crystal as relaxed in HSE06+D3", "program": "dft", "run_in": "HSE06+D3", "as_run": ["The DFT code strained the relaxed crystal in HSE06+D3. Its stresses are corrected for a coarse k-mesh by runs of r²SCAN+rVV10."], "in_general": "The crystal is relaxed in HSE06, with D3 dispersion if its ground state is in HSE06+D3 or has layers, chains or molecules, and strained slightly along each independent direction, in its magnetic order. Each cell's atoms are relaxed on a coarse k-mesh, and r²SCAN's change of stress on a fine one corrects for that, except in magnetic, correlated or nearly gapless insulators. The moduli are Hill's means at 0 K. The DFT code relaxes the crystal and each strained cell's atoms, and gives the stresses. Our own scripts combine them and fit the constants."}, "notes": ["The DFT code strained the relaxed crystal in HSE06+D3. Its stresses are corrected for a coarse k-mesh by runs of r²SCAN+rVV10."], "structure": {"cell": {"a": 5.813}, "sites": [["Li", "4a", 0, 0, 0], ["I", "4b", 0.5, 0.5, 0.5]], "relaxed_in": "HSE06+D3", "starting_structure": "a measured one from the Crystallography Open Database"}, "values": {"bulk_modulus_in_HSE06+D3_in_GPa": 26, "shear_modulus_in_HSE06+D3_in_GPa": 19, "Young's_modulus_in_HSE06+D3_in_GPa": 45}, "notes_on_the_results": {"notes": ["Elastic constants in GPa (atoms relaxed under strains of about 1%): C₁₁ = 50.3, C₁₂ = 13.2, C₄₄ = 18.7.", "A polycrystal, by Hill's mean: bulk modulus 25.6 GPa, shear modulus 18.7 GPa, Young's modulus 45.0 GPa, Poisson's ratio 0.21.", "Held at the hybrid's lattice and not its own, and with its atoms relaxed, r²SCAN+rVV10 gives a bulk modulus of 31.6 GPa and a shear modulus of 20.0 GPa."]}, "run_times": {"this_calculation": ["r²SCAN+rVV10 relaxation in a fixed cell for the elastic constants, 3 runs (2 atoms, 7×7×7 k-mesh, 1 step): 3 to 5 s each on 4 vCPUs (Intel Xeon), summing to 13 s.", "HSE06+D3 relaxation in a fixed cell for the elastic constants, 2 runs (2 atoms, 4×4×4 k-mesh, 1 step): 4 to 5 s each on 16 vCPUs.", "r²SCAN+rVV10 single point for the elastic constants, 4 runs (2 atoms): from 2 s to 6 s (both of those: 4×4×4 k-mesh) on 4 vCPUs (Intel Xeon), summing to 12 s.", "Together these used 4.1 vCPU-minutes."]}}